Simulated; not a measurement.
{"fragment": "cyclo[C(CH3)(NCH3)N(CH3)SiH]", "formula": "SiC4H10N2", "face": "NiSi(010)", "about": "Part of a network of reactions for the thermal atomic layer deposition of NiSi on itself. The slab was cut from the crystal at rev-vdW-DF2's lattice (a = 5.156, b = 3.364, c = 5.600 Å), and is 6.7 Å thick, with its lowest 40% of atoms held and Ni and Si outermost. In rev-vdW-DF2 its surface energy is 16% above that of the lowest face that was tried, (111), at chemical potentials midway between those of the film's equilibria with its two neighbouring solids. In rev-vdW-DF2's tests of this slab with Cl, CO and an adatom, a finer k-mesh than the energies' moved an energy of adsorption by up to 0.01 eV (0.9%), a wider cell (where the site was the same) by 0.05 eV (3.9%), and more held layers by 0.03 eV (2.3%), where the percentages are of those energies' mean size. Large adsorbates in the wide cell also shift the top atoms sideways, by up to 0.5 Å, which those tests don't cover. ", "method": "Plane-wave PAW DFT. rev-vdW-DF2 made the structures and vibrations, from starts that learned potentials proposed, and r²SCAN+rVV10, optB88-vdW and RPBE are single points on those structures. optB88-vdW is close kin to rev-vdW-DF2, so their agreement shows little, and RPBE has no dispersion, so it binds large fragments too weakly. A star marks what is adsorbed. Each fragment is alone in its cell on a clean face, where a film that grows is crowded and rough. Energies are electronic, with no zero-point energy unless they say so. The slab is Ni40Si40, with its lowest 32 atoms held, in a cell of 1.16 nm² by 25 Å, with a dipole correction. Its k-mesh is 2×2 shifted for structures and 3×3 shifted for energies, which are extrapolated from a Gaussian smearing of 0.2 eV. Each energy had a search for lower electronic states. rev-vdW-DF2's also tested for a magnet, and the other methods have spin only where it found one. Free molecules and solids were relaxed in rev-vdW-DF2 too, in cells and meshes of their own, and each method has one cutoff for them and the slab. Atoms count as bonded within 1.22 times the sum of their covalent radii plus 0.1 Å, and hollows of different stacking aren't told apart. Wavenumbers are with the slab held still, so by the reduced mass the stretch of a bond to one of its atoms is too low, by up to about half where that atom is much the lighter.", "search": "The learned potential PET-MAD relaxed 112 starts, which were made by docking it at random sites. It then tried 96 changes to the lowest. Another learned potential relaxed 144 more starts. DFT relaxed 6 of the proposed structures. Its state came from none of those searches' starts, but from a second search or a saddle's descent.", "known_errors": ["Against 9 binding energies of H, O and small molecules on Ru, Rh and Ir, derived from measurements, the mean absolute error was 0.33 eV (29% of the mean size) in rev-vdW-DF2, 0.49 (43%) in r²SCAN+rVV10, 0.33 (29%) in optB88-vdW and 0.29 (25%) in RPBE. In rev-vdW-DF2, all of them were too strong. RPBE's error is mostly that of NH₃ and two alkanes, which it binds too weakly or not at all. In rev-vdW-DF2, 7 differences between them of over 0.2 eV (0.61 on average) were 25% off, and 100% had the right sign. So rev-vdW-DF2 missed our pass mark (0.2 eV and 25%, with differences under 50% off and 85% right in sign). Trends between faces are barely tested. No measured case had a halogen, a precursor or a large ligand, or was on Mo or a compound.", "A random 75 early fragments were searched again, about three times as hard and from another seed. In rev-vdW-DF2 that found a state over 0.1 eV lower (3% of a mean formation energy) in 6 of them, by at most 0.8 eV. The larger ones among them had had about 50 to 65 starts on PET-MAD, where later ones have 112."], "first_starts_that_became_something_else_on_PET-MAD": {"SiHN(C(CH3)(NCH3))(CH3)*": 62, "Me-amd* + SiH*": 9, "[CH3][N]1[SiH]2[N]([CH3])[C]12[CH3]*": 8, "SiN(C(CH3)(NCH3))(CH3)* + H*": 4, "others": 7}, "formation_energy_eV": {"reaction": "4 CH4(g) + 2 NH3(g) + SiH4(g) → cyclo[C(CH3)(NCH3)N(CH3)SiH]* + 8 H2(g)", "rev-vdW-DF2": 2.54, "r²SCAN+rVV10": 2.83, "optB88-vdW": 2.54, "RPBE": 5.14, "range": "2.60 eV, 80% of their mean size (0.29 eV without RPBE)", "signs": "agree"}, "in_rev-vdW-DF2": {"bonded": "N to 1 Si (×2); Si to 2 Ni", "bonds_to_the_slab_Å": {"N5–Si(s)": [1.8], "Si11–Ni(s)": [2.21, 2.68], "N13–Si(s)": [1.89]}, "own_bonds_Å": {"C1–N5": 1.47, "N5–C6": 1.43, "C6–C7": 1.51, "C6–Si11": 1.95, "Si11–H12": 1.5, "C6–N13": 1.57, "Si11–N13": 1.92, "N13–C14": 1.49}, "bader_charge_e": -0.96, "bader_charges_e": {"C1": 0.33, "N5": -1.36, "C6": 0.07, "C7": 0.04, "Si11": 1.68, "N13": -1.47, "C14": 0.29}, "work_function_eV": {"clean": 5.01, "with_it": 3.97}, "d_band_centre_of_the_bonded_atoms_when_clean_eV": -1.77, "largest_move_of_a_slab_atom_Å": 0.17, "poses_and_their_eV_above_it_on_the_structures_mesh": [["N to 1 Si (×2); Si to 2 Ni", 0.0], ["N to 1 Si (×2); Si to 1 Ni and 1 Si", 0.25]], "structure_Å": "C1 0.00 0.00 2.50; H2 -0.81 -0.07 3.24; H3 0.98 -0.11 3.00; H4 -0.10 -0.87 1.83; N5 -0.09 1.23 1.70; C6 0.12 2.45 2.43; C7 -0.11 2.37 3.92; H8 0.56 1.62 4.35; H9 -1.15 2.09 4.17; H10 0.12 3.32 4.42; Si11 1.38 3.75 1.73; H12 1.70 4.63 2.91; N13 -0.54 3.70 1.76; C14 -1.32 4.60 2.65; H15 -2.21 4.08 3.04; H16 -0.70 4.97 3.48; H17 -1.65 5.47 2.07; Si(s) 0.72 1.18 0.09; Ni(s) 2.25 2.85 -0.09; Ni(s) 2.74 5.31 0.02; Si(s) -1.35 3.66 0.05"}, "doubts": ["Some of these results are doubtful; see the notes after them."], "notes_on_the_results": {"doubts": ["In DFT 4 of its 6 starts didn't stay whole, and the lowest of those became SiH(C(CH3)(NCH3))(NCH3)*, so this minimum may be a high and short-lived one, whose energy is no guide to how strongly the face binds it."]}, "run_times": ["a search for a fragment's poses with the learned potential PET-MAD (97 atoms): 1,063 s on 16 vCPUs (Intel Xeon).", "relaxations with a learned potential, and not DFT (97 atoms): 44 s on one shared H100.", "rev-vdW-DF2 relaxation of a slab, 7 runs (80 to 97 atoms): 40 to 643 s each on 16 vCPUs (AMD EPYC, Intel Xeon).", "rev-vdW-DF2 single point on a slab, with a search for lower electronic states, 3 runs (80 to 97 atoms): 38 to 545 s each on 16 vCPUs (AMD EPYC, Intel Xeon).", "r²SCAN+rVV10 single point on a slab, with a search for lower electronic states, 2 runs (80 to 97 atoms): 133 to 477 s each on 16 vCPUs (AMD EPYC, Intel Xeon).", "optB88-vdW single point on a slab, with a search for lower electronic states, 2 runs (80 to 97 atoms): 35 to 165 s each on 16 vCPUs (AMD EPYC, Intel Xeon).", "RPBE single point on a slab, with a search for lower electronic states, 2 runs (80 to 97 atoms): 28 to 58 s each on 16 vCPUs (AMD EPYC).", "rev-vdW-DF2 force constants of an adsorbate by finite differences in the DFT code, 3 runs (97 atoms): 651 to 932 s each on 16 vCPUs (Intel Xeon)."]}